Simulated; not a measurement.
{"formula": "KZnMnBr5", "space_group": "C2/c", "property": "effective masses", "method": {"name": "r²SCAN+U+rVV10 without spin–orbit coupling or phonons, as the bare bands' conductivity masses, averaged over each edge's carriers at 300 K", "program": "The DFT code and BoltzTraP2 26.3.1"}, "notes": ["A carrier's mass is the harmonic mean over directions.", "The distance to the next band is the least at one k-point, among the states within 0.1 eV of the edge.", "The moments are held in their order, which a real crystal may have lost at 300 K. Another order, even of nearly the same energy, can halve or double a heavy mass.", "These masses can depend strongly on the U, and with the same U two codes differed by a quarter in one of our tests. Real carriers in such a crystal may hop as small polarons, which are left out.", "The remaining notes are on the crystal's structure and ground state.", "In our tests on five chlorides and bromides, the gap in r²SCAN with a U was up to 1.5 eV too narrow.", "r²SCAN+U+rVV10 can choose the wrong magnetic order, or give one to a crystal that really has none."], "caution": "Some of these results are doubtful; see the notes after them.", "structure": {"cell": {"a": 9.016, "b": 11.936, "c": 9.579, "beta": 112.19}, "sites": [["K", "4e", 0, 0.3506, 0.25], ["Zn", "4e", 0, 0.6852, 0.25], ["Mn", "4a", 0, 0, 0], ["Br", "4e", 0, 0.0799, 0.25], ["Br", "8f", 0.1225, 0.2047, 0.6134], ["Br", "8f", 0.1874, 0.4294, 0.9473]], "relaxed_in": "r²SCAN+U+rVV10 (U = 1.7 eV on Mn)", "starting_structure": "a calculated one from the Alexandria database"}, "values": {"electron_mass_mₑ": 0.4, "electron_masses_by_direction_mₑ": {"at 2° from the normal to the ab plane": 0.36, "along b": 0.39, "at 2° from a": 0.48}, "electron_density_of_states_mass_mₑ": 0.39, "effective_density_of_conduction_states_at_300_K_per_cm3": 6.1e+18, "distance_to_the_next_conduction_band_of_its_spin_eV": 0.44, "hole_mass_mₑ": 6.6, "hole_masses_by_direction_mₑ": {"at 2° from c": 2.9, "at 2° from the normal to the bc plane": 14, "along b": 27}, "hole_density_of_states_mass_mₑ": 9.0, "effective_density_of_valence_states_at_300_K_per_cm3": 6.8e+20, "distance_to_the_next_valence_band_of_its_spin_eV": 0.0}, "ground_state": {"method": "r²SCAN+U+rVV10", "program": "dft", "energy_above_hull_meV_per_atom": 24, "magnetic_order": "antiferromagnetic"}, "notes_on_the_results": {"notes": ["The magnetic cell is twice as large as the crystal's primitive cell. That folds the bands, so the next band can be the same one, brought from another wavevector."], "on_the_method": {"known_error": "We have no test on magnets or on bands as narrow as its holes', whose masses depend strongly on the functional and the U, and whose real carriers often hop as small polarons."}}, "run_times": {"this_property": ["r²SCAN+U+rVV10 single point with band energies, 9 runs (32 atoms, 48 k-points, spin-polarised): from 47 s (bands at 1 k-point) to 9.1 min (bands at 160 k-points) on 16 vCPUs (Intel Xeon), summing to 39 min.", "BoltzTraP2, band interpolation and Boltzmann transport (32 atoms, 16 bands, 283 irreducible k-points): 10 s on 4 vCPUs (AMD EPYC).", "Together these used 10 vCPU-hours."]}}